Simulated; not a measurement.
{"series": "the reactions of one O vacancy (at O128, a vacancy of O) in a stack of amorphous Al₂O₃ on amorphous SiO₂, by the reagent", "what_changes": "the reagent", "about": "These values are gathered from the members' own records, and the series may have further members that aren't given here. A pair of members is compared in the methods that have both. The methods disagree on it if two put it in opposite orders, each by more than any stated margin, and it's otherwise too close to tell if one is within that margin. Signs are counted likewise. A percentage is null where the mean size is within the margin. Agreement between methods doesn't show that they're right.", "quantities": [{"quantity": "the barrier from the start, in eV", "methods_and_checks": [{"for": ["H that leaves", "a proton that strips its H"], "about": "Plane-wave PAW DFT, with waves that fade out about a cutoff of 510 eV and end at 561, the one k-point (¼, ¼, ¼) and 0.01 eV of Gaussian smearing. A learned potential proposed each route, and r²SCAN and HSE06 each relaxed its ends and its elastic band, unless a member's note says otherwise. The other hybrids are single points on HSE06's path, and the other functionals on r²SCAN's. Each member has its own lowest route, so the partner atoms can differ, as well as what the series changes. A route has a start and an end. Each is this route's own local minimum, with the reactants or the products side by side, and their lowest form can lie well under it. Against 10 measured activation energies of H₂'s reaction with dangling bonds and of the H's loss, with zero-point terms, HSE06 was 0.35 eV off on average (16% of their size). That missed our marks, but beat predicting no change between like cases. The others' mean misses were: HISS 0.36 eV (17%), r²SCAN 0.39 eV (18%). At the Si and Ge of a channel, its barriers counted from H₂ in the gas were on average 0.33 eV too low (21%), and its energies to free an H atom 0.48 eV too high (18%). Some of the measured barriers count from H₂ dissolved in the oxide, which could move that first error by 0.1 eV (6%) either way. Those are all in Si, SiGe, SiC or SiO₂, and no other material's, passivant's or step's energy was checked."}, {"for": ["H₂"], "about": "Plane-wave PAW DFT, with waves that fade out about a cutoff of 510 eV and end at 561, the one k-point (¼, ¼, ¼) and 0.01 eV of Gaussian smearing. A learned potential proposed each route, and r²SCAN and HSE06 each relaxed its ends and its elastic band, unless a member's note says otherwise. The other hybrids are single points on HSE06's path, and the other functionals on r²SCAN's. Each member has its own lowest route, so the partner atoms can differ, as well as what the series changes. A route has a start and an end. Each is this route's own local minimum, with the reactants or the products side by side, and their lowest form can lie well under it. A site alone was relaxed once from the clean stack's structure, with no search for lower forms. Against 10 measured activation energies of H₂'s reaction with dangling bonds and of the H's loss, with zero-point terms, HSE06 was 0.35 eV off on average (16% of their size). That missed our marks, but beat predicting no change between like cases. The others' mean misses were: HISS 0.36 eV (17%), r²SCAN 0.39 eV (18%). At the Si and Ge of a channel, its barriers counted from H₂ in the gas were on average 0.33 eV too low (21%), and its energies to free an H atom 0.48 eV too high (18%). Some of the measured barriers count from H₂ dissolved in the oxide, which could move that first error by 0.1 eV (6%) either way. Those are all in Si, SiGe, SiC or SiO₂, and no other material's, passivant's or step's energy was checked."}], "members": [{"member": "H that leaves", "note": "The step is H in the O vacancy → the vacancy + H on a nearby anion, in a cell of charge +1.", "HSE06": 2.0, "HISS": 2.25, "r²SCAN": 2.02}, {"member": "H₂", "note": "The step is the O vacancy + H₂ → 2 H on its cations.", "HSE06": 0.71, "HISS": 0.85, "r²SCAN": 0.66, "r²SCAN+rVV10": 0.67, "RPBE": 0.58}, {"member": "a proton that strips its H", "note": "The step is H in the O vacancy + H on a nearby anion → the vacancy + H₂, in a cell of charge +2. In HSE06 and r²SCAN the end's H₂ is stretched, so it is bound to the site and not free.", "HSE06": 1.13, "HISS": 1.24, "r²SCAN": 0.94}], "agreement": {"margin": 0.05, "all methods": {"on_each_member's_sign": {"agree": 3, "disagree": 0}, "on_each_pair's_order": {"agree": 3, "disagree": 0}}, "HISS against HSE06": {"on_each_member's_sign": {"agree": 3, "disagree": 0}, "on_each_pair's_order": {"agree": 3, "disagree": 0}, "mean_difference": 0.167, "mean_absolute_difference_as_percent_of_the_mean_size": 13.0, "mean_absolute_difference_in_changes_between_members_as_percent_of_their_mean_size": 10.9}, "r²SCAN against HSE06": {"on_each_member's_sign": {"agree": 3, "disagree": 0}, "on_each_pair's_order": {"agree": 3, "disagree": 0}, "mean_difference": -0.0733, "mean_absolute_difference_as_percent_of_the_mean_size": 6.8, "mean_absolute_difference_in_changes_between_members_as_percent_of_their_mean_size": 16.3}}}, {"quantity": "the reverse barrier, in eV", "methods_and_checks": [{"for": ["H that leaves", "a proton that strips its H"], "about": "Plane-wave PAW DFT, with waves that fade out about a cutoff of 510 eV and end at 561, the one k-point (¼, ¼, ¼) and 0.01 eV of Gaussian smearing. A learned potential proposed each route, and r²SCAN and HSE06 each relaxed its ends and its elastic band, unless a member's note says otherwise. The other hybrids are single points on HSE06's path, and the other functionals on r²SCAN's. Each member has its own lowest route, so the partner atoms can differ, as well as what the series changes. A route has a start and an end. Each is this route's own local minimum, with the reactants or the products side by side, and their lowest form can lie well under it. Against 10 measured activation energies of H₂'s reaction with dangling bonds and of the H's loss, with zero-point terms, HSE06 was 0.35 eV off on average (16% of their size). That missed our marks, but beat predicting no change between like cases. The others' mean misses were: HISS 0.36 eV (17%), r²SCAN 0.39 eV (18%). At the Si and Ge of a channel, its barriers counted from H₂ in the gas were on average 0.33 eV too low (21%), and its energies to free an H atom 0.48 eV too high (18%). Some of the measured barriers count from H₂ dissolved in the oxide, which could move that first error by 0.1 eV (6%) either way. Those are all in Si, SiGe, SiC or SiO₂, and no other material's, passivant's or step's energy was checked."}, {"for": ["H₂"], "about": "Plane-wave PAW DFT, with waves that fade out about a cutoff of 510 eV and end at 561, the one k-point (¼, ¼, ¼) and 0.01 eV of Gaussian smearing. A learned potential proposed each route, and r²SCAN and HSE06 each relaxed its ends and its elastic band, unless a member's note says otherwise. The other hybrids are single points on HSE06's path, and the other functionals on r²SCAN's. Each member has its own lowest route, so the partner atoms can differ, as well as what the series changes. A route has a start and an end. Each is this route's own local minimum, with the reactants or the products side by side, and their lowest form can lie well under it. A site alone was relaxed once from the clean stack's structure, with no search for lower forms. Against 10 measured activation energies of H₂'s reaction with dangling bonds and of the H's loss, with zero-point terms, HSE06 was 0.35 eV off on average (16% of their size). That missed our marks, but beat predicting no change between like cases. The others' mean misses were: HISS 0.36 eV (17%), r²SCAN 0.39 eV (18%). At the Si and Ge of a channel, its barriers counted from H₂ in the gas were on average 0.33 eV too low (21%), and its energies to free an H atom 0.48 eV too high (18%). Some of the measured barriers count from H₂ dissolved in the oxide, which could move that first error by 0.1 eV (6%) either way. Those are all in Si, SiGe, SiC or SiO₂, and no other material's, passivant's or step's energy was checked."}], "members": [{"member": "H that leaves", "note": "The step is H in the O vacancy → the vacancy + H on a nearby anion, in a cell of charge +1.", "HSE06": 0.39, "HISS": 0.49, "r²SCAN": 0.27}, {"member": "H₂", "note": "The step is the O vacancy + H₂ → 2 H on its cations.", "HSE06": 1.85, "HISS": 2.04, "r²SCAN": 1.82, "r²SCAN+rVV10": 1.81, "RPBE": 1.68}, {"member": "a proton that strips its H", "note": "The step is H in the O vacancy + H on a nearby anion → the vacancy + H₂, in a cell of charge +2. In HSE06 and r²SCAN the end's H₂ is stretched, so it is bound to the site and not free.", "HSE06": 0.19, "HISS": 0.24, "r²SCAN": 0.15}], "agreement": {"margin": 0.05, "all methods": {"on_each_member's_sign": {"agree": 3, "disagree": 0}, "on_each_pair's_order": {"agree": 3, "disagree": 0}}, "HISS against HSE06": {"on_each_member's_sign": {"agree": 3, "disagree": 0}, "on_each_pair's_order": {"agree": 3, "disagree": 0}, "mean_difference": 0.113, "mean_absolute_difference_as_percent_of_the_mean_size": 14.0, "mean_absolute_difference_in_changes_between_members_as_percent_of_their_mean_size": 8.4}, "r²SCAN against HSE06": {"on_each_member's_sign": {"agree": 3, "disagree": 0}, "on_each_pair's_order": {"agree": 3, "disagree": 0}, "mean_difference": -0.0633, "mean_absolute_difference_as_percent_of_the_mean_size": 7.8, "mean_absolute_difference_in_changes_between_members_as_percent_of_their_mean_size": 5.4}}}, {"quantity": "the reaction energy, in eV", "methods_and_checks": [{"for": ["H that leaves", "a proton that strips its H"], "about": "Plane-wave PAW DFT, with waves that fade out about a cutoff of 510 eV and end at 561, the one k-point (¼, ¼, ¼) and 0.01 eV of Gaussian smearing. A learned potential proposed each route, and r²SCAN and HSE06 each relaxed its ends and its elastic band, unless a member's note says otherwise. The other hybrids are single points on HSE06's path, and the other functionals on r²SCAN's. Each member has its own lowest route, so the partner atoms can differ, as well as what the series changes. A route has a start and an end. Each is this route's own local minimum, with the reactants or the products side by side, and their lowest form can lie well under it. Against 10 measured activation energies of H₂'s reaction with dangling bonds and of the H's loss, with zero-point terms, HSE06 was 0.35 eV off on average (16% of their size). That missed our marks, but beat predicting no change between like cases. The others' mean misses were: HISS 0.36 eV (17%), r²SCAN 0.39 eV (18%). At the Si and Ge of a channel, its barriers counted from H₂ in the gas were on average 0.33 eV too low (21%), and its energies to free an H atom 0.48 eV too high (18%). Some of the measured barriers count from H₂ dissolved in the oxide, which could move that first error by 0.1 eV (6%) either way. Those are all in Si, SiGe, SiC or SiO₂, and no other material's, passivant's or step's energy was checked."}, {"for": ["H₂"], "about": "Plane-wave PAW DFT, with waves that fade out about a cutoff of 510 eV and end at 561, the one k-point (¼, ¼, ¼) and 0.01 eV of Gaussian smearing. A learned potential proposed each route, and r²SCAN and HSE06 each relaxed its ends and its elastic band, unless a member's note says otherwise. The other hybrids are single points on HSE06's path, and the other functionals on r²SCAN's. Each member has its own lowest route, so the partner atoms can differ, as well as what the series changes. A route has a start and an end. Each is this route's own local minimum, with the reactants or the products side by side, and their lowest form can lie well under it. A site alone was relaxed once from the clean stack's structure, with no search for lower forms. Against 10 measured activation energies of H₂'s reaction with dangling bonds and of the H's loss, with zero-point terms, HSE06 was 0.35 eV off on average (16% of their size). That missed our marks, but beat predicting no change between like cases. The others' mean misses were: HISS 0.36 eV (17%), r²SCAN 0.39 eV (18%). At the Si and Ge of a channel, its barriers counted from H₂ in the gas were on average 0.33 eV too low (21%), and its energies to free an H atom 0.48 eV too high (18%). Some of the measured barriers count from H₂ dissolved in the oxide, which could move that first error by 0.1 eV (6%) either way. Those are all in Si, SiGe, SiC or SiO₂, and no other material's, passivant's or step's energy was checked."}], "members": [{"member": "H that leaves", "note": "The step is H in the O vacancy → the vacancy + H on a nearby anion, in a cell of charge +1.", "HSE06": 1.6, "HISS": 1.76, "r²SCAN": 1.74}, {"member": "H₂", "note": "The step is the O vacancy + H₂ → 2 H on its cations.", "HSE06": -1.14, "HISS": -1.2, "r²SCAN": -1.16, "r²SCAN+rVV10": -1.14, "RPBE": -1.1}, {"member": "a proton that strips its H", "note": "The step is H in the O vacancy + H on a nearby anion → the vacancy + H₂, in a cell of charge +2. In HSE06 and r²SCAN the end's H₂ is stretched, so it is bound to the site and not free.", "HSE06": 0.94, "HISS": 1.0, "r²SCAN": 0.79}], "agreement": {"margin": 0.05, "all methods": {"on_each_member's_sign": {"agree": 3, "disagree": 0}, "on_each_pair's_order": {"agree": 3, "disagree": 0}}, "HISS against HSE06": {"on_each_member's_sign": {"agree": 3, "disagree": 0}, "on_each_pair's_order": {"agree": 3, "disagree": 0}, "mean_difference": 0.0533, "mean_absolute_difference_as_percent_of_the_mean_size": 7.6, "mean_absolute_difference_in_changes_between_members_as_percent_of_their_mean_size": 8.0}, "r²SCAN against HSE06": {"on_each_member's_sign": {"agree": 3, "disagree": 0}, "on_each_pair's_order": {"agree": 3, "disagree": 0}, "mean_difference": -0.01, "mean_absolute_difference_as_percent_of_the_mean_size": 8.4, "mean_absolute_difference_in_changes_between_members_as_percent_of_their_mean_size": 10.6}}}]}